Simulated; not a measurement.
{"material": "amorphous Ge₃₃Se₃₆Te₃₁", "family": "infrared chalcogenide glasses", "design": {"base": "Ge", "second": "Te", "second_percent": 31, "third": "Se", "third_percent": 36, "fourth": null, "fourth_percent": 0}, "nominal_atomic_percent": {"Ge": 33.0, "Se": 36.0, "Te": 31.0}, "method": "One cell of this glass, which learned potentials quenched from the melt and DFT then relaxed. One cell's values scatter about the glass's. The melts were cooled under a load, which was chosen to bring six trial glasses near their measured densities. So fast a quench leaves more disorder than a real glass has, and the composition may really crystallise or unmix. VASP then calculated the cells in r²SCAN+rVV10 at one k-point, without spin. A cell counts as relaxed if no force is over 0.15 eV/Å. A learned potential proposes how the ions follow a strain or a field, and directions in which it slides are pinned. That can leave one cell's modulus a fifth too high. The moduli are Voigt's averages, an upper bound. Neighbours are counted within 0.4 Å of the sum of their covalent radii but not across four-membered rings, and their means are over the atoms. The mean bond length averages each kind of bond's median. The formation energy is from the elements' crystals and molecules, whose runs had their own cutoff and k-meshes, with no correction. The electrons' responses are plain r²SCAN's. The spectrum is of independent electrons on a finer mesh, with the empty bands raised by HSE06's shift. Tauc's line is fitted where α is 100,000 to 400,000 per cm. The index is at 1550 nm, from that spectrum alone. The index leaves out the defects' absorption, below the Tauc gap or under 0.25 eV in r²SCAN. A nearly gapless cell's index can be a fifth from the others'.", "check_against_measurements": {"summary": "Against measurements on chalcogenide films and glasses, this method's mean error, and its root-mean-square error in a change, were: density 3% low and 4% (32 cases, and 1 with no value); Young's modulus 14% low and 20% (32 cases); index 7% high and 11% (18 cases); dielectric constant κ 4% high and 24% (8 cases, and 2 with no value); Tauc gap 22% low and 29% (27 cases). Over amorphous materials of all sorts, they were 1% high and 2% for 50 bond lengths, and 1% high and 13% for 53 coordination numbers. Between like materials the Tauc gap did no better than predicting no change. There were too few cases to judge dielectric constant κ. No formation energy or thermal conductivity was compared.", "properties": {"density": {"bar": "met", "least_change_taken_as_resolved": "10%"}, "Young's modulus": {"bar": "missed, with an error in a change of 20%, against a bar of 13% and 44% for predicting no change", "least_change_taken_as_resolved": "22%"}, "refractive index": {"bar": "missed, with an error in a change of 11%, against a bar of 3.5% and 22% for predicting no change", "least_change_taken_as_resolved": "13%"}, "mean bond length": {"bar": "missed, with an error in a change of 2.7% among films, against a bar of 2% and 22% for predicting no change", "least_change_taken_as_resolved": "4%"}, "mean coordination number": {"bar": "missed, with an error in a change of 13% (15% among films), against a bar of 10% and 69% for predicting no change", "least_change_taken_as_resolved": "17%"}}, "failed": {"Tauc gap, between like materials": "an error in a change of 29%, against a bar of 9% and 24% for predicting no change"}}, "atoms_in_the_cell": {"Ge": 33, "Se": 36, "Te": 31}, "density_g_per_cm3": 4.745, "youngs_modulus_gpa": 16.684, "mean_coordination": 2.68, "mean_bond_length_angstrom": 2.5, "formation_energy_ev_per_atom": -0.078, "refractive_index": 3.106, "tauc_gap_ev": 0.924, "bulk_modulus_gpa": 13.246, "shear_modulus_gpa": 6.466, "hse06_gap_between_levels_at_gamma_ev": 1.203, "failures": ["It gave no response to a field. The electrons didn't reach self-consistency."], "structure_from_the_learned_potential": {"cubic_cell_side_angstrom": 14.568, "positions_angstrom": {"Ge": [[8.116, 11.922, 9.79], [6.198, 4.57, 7.629], [10.43, 10.48, 4.338], [4.4, 2.062, 9.188], [1.268, 6.437, 12.903], [4.995, 0.605, 12.867], [2.949, 7.501, 1.035], [1.545, 2.88, 10.886], [12.335, 10.719, 1.527], [9.997, 1.101, 13.643], [9.73, 2.344, 4.943], [13.611, 12.172, 13.283], [10.339, 13.51, 12.427], [2.104, 6.883, 4.346], [3.975, 7.614, 7.569], [11.061, 12.878, 1.301], [8.557, 8.486, 10.395], [7.391, 13.691, 0.078], [4.856, 13.616, 2.179], [0.549, 9.095, 8.049], [9.449, 7.94, 13.387], [12.625, 3.485, 12.023], [13.808, 6.204, 10.115], [2.825, 12.957, 13.711], [1.123, 0.311, 10.979], [9.439, 4.755, 5.568], [13.42, 0.847, 5.262], [8.214, 10.246, 7.205], [9.357, 6.055, 2.03], [13.826, 9.447, 4.636], [11.741, 2.79, 8.03], [9.229, 4.253, 13.835], [3.694, 10.898, 7.246]], "Se": [[14.26, 10.975, 2.914], [9.95, 11.432, 8.349], [7.127, 10.242, 11.137], [0.228, 7.922, 11.37], [9.701, 11.884, 14.0], [10.495, 6.336, 4.136], [4.946, 12.633, 12.799], [9.41, 0.413, 1.255], [8.335, 8.045, 8.074], [10.917, 6.685, 0.25], [1.169, 10.036, 5.948], [11.568, 2.937, 14.126], [0.769, 4.566, 9.324], [2.436, 0.704, 13.241], [4.4, 3.129, 7.063], [6.746, 12.223, 1.965], [7.129, 5.431, 5.608], [5.293, 6.326, 9.002], [7.712, 1.69, 3.928], [2.755, 12.613, 1.5], [8.21, 9.852, 4.88], [2.851, 9.174, 9.067], [12.353, 12.913, 11.359], [13.043, 9.96, 13.96], [5.489, 0.933, 0.828], [3.888, 3.419, 11.108], [8.569, 13.93, 10.906], [1.246, 11.735, 12.409], [8.801, 3.799, 1.701], [11.892, 9.69, 6.045], [11.809, 5.572, 11.293], [8.149, 2.205, 12.763], [10.936, 9.089, 2.494], [6.591, 1.279, 9.416], [2.32, 6.252, 6.611], [5.033, 9.115, 6.122]], "Te": [[4.465, 14.304, 4.735], [12.172, 1.602, 10.329], [13.248, 7.166, 7.816], [7.124, 14.213, 5.425], [3.876, 6.437, 12.326], [10.576, 13.058, 3.993], [12.769, 13.053, 6.187], [3.543, 8.681, 3.225], [0.419, 7.14, 0.673], [7.898, 9.452, 0.279], [3.859, 5.027, 0.805], [0.279, 3.63, 3.041], [10.605, 5.203, 7.902], [3.984, 8.857, 13.675], [13.306, 14.049, 0.488], [0.118, 13.116, 8.334], [9.967, 1.087, 7.177], [14.074, 6.929, 3.969], [0.958, 14.312, 4.234], [7.883, 6.445, 11.877], [3.106, 14.438, 9.16], [6.306, 12.024, 7.852], [2.964, 4.524, 3.42], [13.736, 10.803, 9.416], [1.447, 1.368, 2.043], [14.106, 2.678, 6.93], [10.828, 9.103, 11.492], [0.514, 3.86, 13.134], [7.719, 3.534, 9.516], [7.081, 7.266, 1.678], [11.889, 1.915, 3.391]]}}, "structure_relaxed_by_dft": {"cubic_cell_side_angstrom": 14.763, "positions_angstrom": {"Ge": [[8.2, 11.945, 10.144], [6.201, 4.708, 7.626], [10.644, 10.651, 4.449], [4.533, 2.204, 9.406], [1.514, 6.644, 13.138], [5.011, 0.505, 13.019], [3.244, 7.811, 1.172], [1.833, 3.22, 11.29], [12.468, 10.907, 1.589], [10.049, 1.018, 13.901], [9.576, 2.441, 4.886], [13.629, 12.429, 13.392], [10.323, 13.623, 12.682], [2.151, 7.221, 4.491], [4.048, 7.794, 7.769], [11.181, 13.048, 1.335], [8.848, 8.427, 10.542], [7.435, 13.654, 0.029], [4.769, 13.493, 2.009], [0.563, 9.304, 8.251], [9.921, 7.801, 13.478], [12.967, 2.783, 11.713], [14.237, 6.092, 10.271], [2.66, 13.172, 13.795], [1.143, 0.766, 11.205], [9.363, 4.849, 5.541], [13.398, 0.976, 5.447], [8.423, 10.446, 7.444], [9.693, 6.029, 1.98], [14.019, 9.671, 4.807], [11.466, 2.702, 8.069], [9.46, 4.124, 13.998], [3.863, 11.151, 7.636]], "Se": [[14.349, 11.215, 3.059], [10.09, 11.621, 8.697], [7.353, 10.129, 11.387], [0.122, 7.895, 11.677], [9.797, 11.936, 14.27], [10.582, 6.4, 4.183], [4.727, 12.743, 12.804], [9.481, 0.224, 1.324], [8.513, 8.199, 8.175], [11.331, 6.602, 0.267], [1.15, 10.279, 6.133], [11.692, 2.785, 14.04], [1.273, 4.755, 9.517], [2.46, 0.784, 13.462], [4.358, 3.265, 7.26], [6.532, 11.965, 1.628], [7.065, 5.626, 5.584], [5.406, 6.446, 9.118], [7.563, 1.769, 3.805], [2.577, 12.714, 1.378], [8.378, 10.262, 5.079], [2.851, 9.28, 9.302], [12.336, 13.23, 11.498], [13.181, 10.211, 14.195], [5.497, 0.683, 0.841], [4.242, 3.538, 11.363], [8.371, 13.965, 11.323], [1.043, 12.082, 12.433], [9.18, 3.751, 1.734], [12.046, 9.791, 6.169], [12.253, 5.062, 10.983], [8.151, 2.166, 13.143], [11.07, 9.258, 2.559], [6.716, 1.353, 9.411], [2.5, 6.392, 6.68], [5.095, 9.38, 6.398]], "Te": [[4.598, 14.048, 4.595], [10.852, 1.792, 10.378], [13.64, 7.266, 8.042], [7.331, 14.129, 4.711], [4.118, 6.86, 12.592], [10.881, 13.219, 4.025], [13.038, 13.282, 6.379], [3.765, 8.926, 3.432], [0.747, 7.61, 0.646], [8.261, 9.283, 0.075], [4.134, 5.32, 1.005], [0.317, 3.892, 2.909], [10.636, 5.236, 7.816], [4.317, 9.188, 14.02], [13.389, 14.255, 0.453], [14.703, 13.396, 8.689], [9.838, 0.984, 6.971], [14.33, 7.193, 4.088], [0.666, 14.664, 4.274], [8.458, 6.212, 11.968], [2.998, 0.149, 9.332], [6.519, 12.226, 8.11], [2.927, 4.809, 3.449], [13.861, 10.961, 9.614], [1.347, 1.526, 2.08], [13.996, 2.61, 7.39], [11.154, 9.093, 11.56], [0.844, 4.182, 13.496], [7.949, 3.59, 9.24], [7.398, 7.065, 1.378], [11.856, 2.08, 3.571]]}}, "run_times": ["melt and quench on a learned NEP in LAMMPS, and an anneal on PET-MAD-S 1.6, 6 runs (100 atoms): 972 to 1,108 s each on 4 vCPUs (AMD EPYC, Intel Xeon).", "r²SCAN+rVV10 relaxation in VASP, 6 runs (100 atoms): 653 to 1,612 s each on 16 vCPUs (AMD EPYC, Intel Xeon).", "r²SCAN response to a field in VASP, with no result: 7,914 s on 16 vCPUs (AMD EPYC).", "r²SCAN+rVV10 elastic constants in VASP, 6 runs (100 atoms): 889 to 1,703 s each on 16 vCPUs (AMD EPYC).", "HSE06 levels in VASP, 4 runs (100 atoms): 177 to 363 s each on 16 vCPUs (AMD EPYC, Intel Xeon).", "r²SCAN optical spectrum in VASP, 4 runs (100 atoms): 346 to 1,054 s each on 16 vCPUs (AMD EPYC, Intel Xeon).", "r²SCAN response to a field in VASP, 3 runs (100 atoms): 2,508 to 4,986 s each on 16 vCPUs (AMD EPYC).", "r²SCAN+rVV10 force constants in VASP, 3 runs (100 atoms): 686 to 1,226 s each on 16 vCPUs (AMD EPYC, Intel Xeon)."]}